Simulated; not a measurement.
{"formula": "FrMo3O8", "space_group": "P-3m1", "property": "magnetic ground state among collinear orders", "method": {"name": "r²SCAN+U (U = 2.7 eV on Mo)", "program": "dft", "known_error": "On oxides and halides with a U in our tests, it told rightly whether a magnet has a net moment or is an antiferromagnet in 158 of 184, missed measured ordered moments by 0.3 μB on average, and gave an order to 10 of 11 that really have none."}, "notes": ["The moments are spins alone, and a site's is that within a sphere whose radius is about 0.4 of its atom's shortest bond. That holds only a third to three quarters of a 4d or 5d ion's spin.", "A label such as Mo1 counts that element's sites, in the structure's order.", "The values with spin–orbit coupling rest on a further run, with no atom moved and the spins started along c. All the others leave it out.", "Nearly all the compounds of Fr from which the hull is built are copies of like elements' compounds, so a missing competing phase is likelier than usual.", "The gap in r²SCAN+U may be too narrow, but a U on Mo or W can also open a gap in a crystal that is really a metal."], "caution": "Some of these results are doubtful; see the notes after them.", "values": {"magnetic_order": "antiferromagnetic", "kind_of_order_is_decided_in_this_method": true, "net_moment_μB_per_formula_unit": 0.0, "site_moments_μB": {"Mo1": [1.65, -1.65]}, "with_spin_orbit": {"sizes_of_spin_moments_μB": {"Mo": {"from": 0.02, "to": 1.65}}}, "without_it_on_the_same_k_points": {"sizes_of_spin_moments_μB": {"Mo": {"from": 0.02, "to": 1.65}}}, "list_of_orders": [{"order": "the ground state's order (spins opposed in 2/3 of the Mo1–Mo1 pairs at 5.85 Å and all at 8.29 Å)", "energy_meV_per_magnetic_atom": -9.6}, {"order": "spins opposed in 2/3 of the Mo1–Mo1 pairs at 5.85 Å and none at 8.29 Å", "energy_meV_per_magnetic_atom": -9.4}, {"order": "spins opposed in none of the Mo1–Mo1 pairs at 5.85 Å and all at 8.29 Å", "energy_meV_per_magnetic_atom": 0.0}, {"order": "parallel spins", "energy_meV_per_magnetic_atom": 0}]}, "structure": {"cell": {"a": 5.851, "c": 8.288}, "sites": [["Fr", "1a", 0, 0, 0], ["Mo", "1b", 0, 0, 0.5], ["Mo", "2d", "1/3", "2/3", 0.2853], ["O", "2d", "1/3", "2/3", 0.0771], ["O", "6i", 0.1665, 0.8335, 0.3525]], "relaxed_in": "r²SCAN+U (U = 2.7 eV on Mo)", "starting_structure": "a guess, made by putting other elements into another crystal's structure, with its cell estimated from like compounds, by learned potentials and a fit to DFT's volumes"}, "ground_state": {"method": "r²SCAN+U", "program": "dft", "energy_above_hull_meV_per_atom": 0}, "notes_on_the_results": {"notes": ["By their coarse meshes of k-points, the list's energies can be several meV off.", "Spins are opposed in 2/3 of the Mo1–Mo1 pairs at 5.85 Å and in all at 8.29 Å. The spins form alternating (011) layers, 4.3 Å apart.", "This is the lowest state found from five collinear starts. The list's distances and energies, per magnetic atom, are from rougher runs with fewer k-points, on the structure relaxed from parallel spins. With the two compared states relaxed and with the full k-points, this state lies 10.1 meV per magnetic atom below parallel spins. The list leaves out the state without moments, which lies at +2317. The atoms that count as magnetic here are 1/3 of the Mo.", "By our own fit to the orders' energies, the Mo1–Mo1 pairs at 5.85 Å favour opposed spins, yet this order has 1/3 of them parallel. So a non-collinear order, which this search leaves out, is likely to be lower."]}}